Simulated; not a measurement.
{"formula": "Mo5NiRh6", "space_group": "Immm", "property": "electric field gradients and quadrupole couplings", "method": {"name": "r²SCAN", "program": "our DFT code", "known_error": "In our tests on 74 crystals, 83 quadrupole couplings of various elements lay typically 10% from the measured ones, and within 25% four times in five, though small ones can be far off."}, "notes": ["The gradients are for atoms at rest. Vzz is the tensor's principal value of largest size. A coupling is the size of eQVzz/h, for the isotope's tabulated quadrupole moment Q (Stone, IAEA, INDC(NDS)-0833, 2021). A site's number counts its element's sites in the structure's order.", "The gradient at Ni is less sure than the known error says. In our repeats of gradients over 0.3 × 10²¹ V/m² that passed our other checks, our DFT code's and VASP's sizes differed by over a quarter at 17 of 48 sites of Ni and 12 of 44 of Ir, against 4% of all others."], "caution": "Some of these results are doubtful; see the notes after them.", "values": {"sites": {"Mo1": {"Vzz_1e21_V_per_m2": -0.99, "asymmetry": 0.87, "Vzz_axis": "along a", "isotope": "95Mo", "quadrupole_coupling_size_MHz": 0.527, "highest_NQR_line_MHz": 0.142}, "Mo2": {"Vzz_1e21_V_per_m2": 2.04, "asymmetry": 0.05, "Vzz_axis": "along b", "isotope": "95Mo", "quadrupole_coupling_size_MHz": 1.09, "highest_NQR_line_MHz": 0.326}, "Mo3": {"Vzz_1e21_V_per_m2": 0.49, "asymmetry": 0.14, "Vzz_axis": "along a", "isotope": "95Mo", "quadrupole_coupling_size_MHz": 0.258, "highest_NQR_line_MHz": 0.077}, "Ni": {"Vzz_1e21_V_per_m2": 2.27, "asymmetry": 0.85, "isotope": "61Ni", "quadrupole_coupling_size_MHz": 8.88, "highest_NQR_line_MHz": 4.95}, "Rh1": {"Vzz_1e21_V_per_m2": -1.64, "asymmetry": 0.34}, "Rh2": {"Vzz_1e21_V_per_m2": 2.0, "asymmetry": 0.46}}}, "structure": {"cell": {"a": 3.841, "b": 7.681, "c": 11.491}, "sites": [["Mo", "2a", 0, 0, 0], ["Mo", "4i", 0, 0, 0.3338], ["Mo", "4j", 0.5, 0, 0.1651], ["Ni", "2d", 0.5, 0, 0.5], ["Rh", "4h", 0, 0.2437, 0.5], ["Rh", "8l", 0, 0.2528, 0.1664]], "relaxed_in": "r²SCAN", "starting_structure": "a calculated one from the Alexandria database"}, "ground_state": {"method": "r²SCAN", "program": "our DFT code", "energy_above_hull_meV_per_atom": 53, "magnetic_order": "none"}, "notes_on_the_results": {"notes": ["At Mo1, a coarser mesh of k-points changes the gradient by 9%.", "At Mo2, a coarser mesh of k-points changes the gradient by 6%.", "At Mo3, a coarser mesh of k-points changes the gradient by 16%.", "By Löwdin's projections, Mo1's d orbitals hold 5.23 electrons, and dxy + dx²−y² − (dxz + dyz)/2 − dz² is −0.09, with z along the axis of Vzz; Mo2's d orbitals hold 5.20 electrons, and dxy + dx²−y² − (dxz + dyz)/2 − dz² is +0.10, with z along the axis of Vzz; Mo3's d orbitals hold 5.22 electrons, and dxy + dx²−y² − (dxz + dyz)/2 − dz² is −0.08, with z along the axis of Vzz. These counts move charge from anions to cations, so they compare only between sites with like neighbours, and to about 0.03 electron. A positive imbalance makes Vzz more positive, but uneven p orbitals, which aren't counted, often outweigh it.", "At Ni, Rh1 and Rh2, a coarser mesh of k-points may change the gradient by up to a quarter, or by 0.04 × 10²¹ V/m² where it is small.", "Where the asymmetry is near 1, Vzz's sign and axis say little."]}, "run_times": {"this_property": ["Our DFT code, r²SCAN single point with electric field gradients, 2 runs (12 atoms): 7 s (540 k-points) and 37 s (1,080 k-points) on 16 vCPUs.", "Our DFT code, r²SCAN single point (12 atoms, 540 k-points): 16 s on 16 vCPUs (AMD EPYC).", "Together these used 16 vCPU-minutes."]}}